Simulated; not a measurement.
{"formula": "Sc2Se2S", "space_group": "C2/m", "property": "point defect", "of": {"defect": "F on Se's site"}, "method": {"name": "r²SCAN supercell at one k-point, searched from several starting structures in PBEsol, corrected for its size, and set against HSE06's band edges", "program": "VASP 6.6.1, with our DFT code for the band edges and the permittivity, and pydefect 0.10.1 for the correction"}, "notes": ["Charges from +1 to −1 were calculated, in a supercell of 50 atoms whose images lie 10.5 Å apart. There, at one mean-value k-point, away from Γ, VASP relaxed ten defect structures with PBEsol, and then, with r²SCAN, the best at each charge that the defect held. A relaxation stops, often at its first step in the second functional, once it is predicted to gain under 4 meV more in the first or 8 meV in the second, and that gain is counted. One that runs out of steps may have up to 50 meV left. The size correction (after Kumagai and Oba) uses a static permittivity of 21 to 25 by axis.", "Only the nearest neighbours are listed, so longer bonds may be left out."], "caution": "Some of these results are doubtful; see the notes after them.", "values": {"host_band_gap_eV": 1.53, "stable_charges": [1, 0], "transition_levels": [{"charges": "+1/0", "above_valence_band_eV": 1.52, "below_conduction_band_eV": 0.01, "kind": "shallow donor"}], "formation_energy_with_fermi_level_at_valence_band_top_eV": {"+1": -0.26, "0": 1.25}, "formation_energy_with_fermi_level_in_mid_gap_eV": 0.5, "growth_for_these_energies": {"favours_the_defect": "most", "chemical_potentials_from_elements_at_0_K_eV": {"F": -4.8, "Se": -1.54}, "in_equilibrium_with": ["the phases into which the crystal would decompose, in its place", "solid Sc₂S₃ from the Materials Project", "solid Sc₂Se₃ from the Materials Project", "solid ScF₃ from the Materials Project", "solid Sc₃S₄ (structure by analogy)"]}}, "structure": {"cell": {"a": 6.524, "b": 11.458, "c": 6.487, "beta": 107.19}, "sites": [["Sc", "2a", 0, 0, 0], ["Sc", "2d", 0, 0.5, 0.5], ["Sc", "4g", 0, 0.3376, 0], ["Se", "8j", 0.2422, 0.164, 0.252], ["S", "4i", 0.2746, 0, 0.7685]], "relaxed_in": "r²SCAN", "starting_structure": "a calculated one, made by putting other elements into a structure from the Materials Project or the Crystallography Open Database and relaxing it with the learned potential PET-OMat"}, "ground_state": {"method": "r²SCAN", "program": "our DFT code", "energy_above_hull_meV_per_atom": 8, "magnetic_order": "none"}, "notes_on_the_results": {"notes": ["Aligned by the mean electrostatic potential, HSE06's valence-band top lies 0.23 eV below r²SCAN's, and its conduction-band bottom 0.28 eV above r²SCAN's, whose gap is 1.02 eV with the supercell's settings. Unless it is said below, a deep level stays put while those edges move, so its depth changes by that edge's shift.", "The level (+1/0) is shallow: no deeper state of its electron was found by a search that began in PBEsol, and a hydrogen-like model with a calculated band mass of 0.46 free-electron masses binds it by roughly 0.012 eV.", "At a charge of +1, it has 3 Sc at 2.14 to 2.95 Å, where Se had 4 Sc at 2.67 to 2.76 Å (of which 1 Sc is now 3.11 Å away), and lies 0.7 Å off the site.", "These energies put the crystal 8 meV per atom above its competing phases of other formulas, which is within the functional's error, so it is taken as level with them, which narrows the chemical potentials' range or fixes them.", "At a charge of −1 the extra electrons spread widely from each of the search's usual starting structures that settled in PBEsol, whose conduction band lies too low. So four distorted starting structures were relaxed again at a k-point where that band lies 0.39 eV higher. None gave a settled structure with those electrons localised in the gap. A DX centre isn't ruled out.", "F₂ is taken as no richer than at 1000 K and 1 bar, and all else is at 0 K. With the Fermi level less than 0.26 eV above the valence-band top its energy is below zero, so it would form until it had pushed the Fermi level back.", "The remaining notes are on the crystal's structure and ground state.", "At its size, the gap in r²SCAN is typically 20 to 40% too narrow, by our tests, and can be under half the real one."], "on_the_method": {"known_error": "Twenty donors' levels were 0.15 eV from measured ones on average, but the seven deeper than 0.1 eV were 0.4 off and the worst 1.4; formation energies were 0.5 eV off for Schottky and Frenkel pairs, nearly all in halides, and a like calculation of neutral oxygen vacancies was 0.8 eV off."}}, "run_times": {"this_property": ["Our DFT code, r²SCAN single point (10 atoms, 36 k-points): 5 s on 4 vCPUs (AMD EPYC 9R45).", "Our DFT code, HSE06 single point with band energies (10 atoms, 80 k-points, bands at 2 k-points): 2.6 min on 16 vCPUs (Intel Xeon).", "Our DFT code, r²SCAN single point with band energies (10 atoms, 100 k-points, bands at 4 k-points): 13 s on 4 vCPUs (Intel Xeon 6975P-C).", "Our DFT code, r²SCAN DFPT Γ-point phonons, permittivity and Born charges with their ground state (10 atoms, 80 k-points, further k-points of its own for the field's response): 3.5 min on 4 vCPUs (Intel Xeon Gold 6455B).", "pydefect, finite-size charge corrections, 9 runs: 2 to 4 s each on 4 vCPUs (AMD EPYC), summing to 27 s.", "Its runs, timed or not, include those on the perfect crystal, and any on an element, but not those behind its hull of competing phases."]}}